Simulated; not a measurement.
{"step": "Hf(N(CH3)2)4(NH2)* → Hf(N(CH3)2)4(NH)* + H*", "face": "HfN(100)", "about": "Part of a network of reactions for the thermal atomic layer deposition of HfN on itself. The slab was cut from the crystal at rev-vdW-DF2's lattice (a = 4.529 Å), and is 6.9 Å thick, with its lowest 50% of atoms held and Hf and N outermost. In rev-vdW-DF2 it had the lowest surface energy of 6 endings with the film's own formula, of 6 low-index faces that aren't polar, each in its smallest cell. In rev-vdW-DF2's tests of this slab with Cl, CO and an adatom, a finer k-mesh than the energies' moved an energy of adsorption by up to 0.02 eV (1.1%), a wider cell (where the site was the same) by 0.01 eV (0.6%), and more held layers by 0.07 eV (3.0%), where the percentages are of those energies' mean size. Its low work function can bring the program's warning of density in the vacuum, but 7.5 Å more vacuum moved the energies of NH₃, NH₂ and Br by at most 0.001 eV (0.1% of their binding). Vibrations are taken on a rigid slab, so by the reduced mass the stretch of a bond to one of its N, other than H's, can be a quarter or more too low.", "method": "Plane-wave PAW DFT in our DFT code. rev-vdW-DF2 made the structures and vibrations, from starts that learned potentials proposed, and r²SCAN+rVV10, optB88-vdW and RPBE are single points on those structures. optB88-vdW is close kin to rev-vdW-DF2, so their agreement shows little, and RPBE has no dispersion, so it binds large fragments too weakly. A star marks what is adsorbed. Each fragment is alone in its cell on a clean face, where a film that grows is crowded and rough. Energies are electronic, with no zero-point energy unless they say so. The slab is Hf60N60, with its lowest 60 atoms held, in a cell of 1.54 nm² by 25 Å, with a dipole correction. Its k-mesh is 2×2 shifted for structures and 3×3 shifted for energies, which are extrapolated from a Gaussian smearing of 0.2 eV. Each energy had a search for lower electronic states. rev-vdW-DF2's also tested for a magnet, and the other methods have spin only where it found one. Wavenumbers are with the slab held still, so by the reduced mass the stretch of a bond to one of its atoms is too low, by up to about half where that atom is much the lighter. Reactants and products are each at their lowest found, and apart, from runs that aren't among those timed here. Atoms count as bonded within 1.22 times the sum of their covalent radii plus 0.1 Å, and hollows of different stacking aren't told apart.", "search": "The learned potential PET-MAD began 18 scans and 40 guesses with the bonds half made, and refined the lowest, which it also tried at 24 other places. Another learned potential climbed from 32 copies of the lowest tops. DFT tried 3 of the lowest paths, and a lower one may exist. Moves between sites and conformers are taken to be faster than the step. One calculator jumped between all these structures, which is the likely cause of any warning on its trajectory's energy.", "known_errors": ["Against 15 barriers of small molecules on Ru, Rh, Ir and NiAl, derived from measurements (three are those of functionals that match molecular beams, one of them RPBE), the mean absolute error was 0.41 eV (46% of the mean size) in rev-vdW-DF2, 0.50 (55%) in r²SCAN+rVV10, 0.35 (39%) in optB88-vdW and 0.16 (18%) in RPBE. On average rev-vdW-DF2 put the 7 from the gas 0.56 eV (77%) too low, the 5 splittings on the surface 0.29 eV (31%) too low and the 3 recombinations 0.28 eV (22%) too high. In rev-vdW-DF2, 29 differences between them of over 0.2 eV (0.87 on average) were 58% off, and 86% had the right sign. So rev-vdW-DF2 missed our pass mark (0.2 eV and 25%, with differences under 50% off and 85% right in sign). RPBE met it. Trends between faces are barely tested. No measured case had a halogen, a precursor or a large ligand, or was on Mo or a silicide.", "In all 26 whole reactions that were checked against tabulated enthalpies (of metal halides, carbonyls and RuO₄), all four methods put the way from the gaseous precursor to the film too far uphill, by a mean 1.6 to 1.9 eV a molecule (47% to 57% of the mean size). Their spread doesn't show this error, and how it's shared among the steps is unknown.", "A random 162 steps were searched again on PET-MAD alone, about three times as hard and from another seed. In rev-vdW-DF2 its top was over 0.1 eV lower (about 14% of a typical barrier) in 24, and that much higher in 11. Only 10 of the lower ones were converged saddles that lead to the products, and those were at most 0.5 eV lower.", "As a test of the program alone, VASP made r²SCAN+rVV10 single points on the same structures for 1099 steps of smaller fragments without spin. Its barriers differed from our DFT code's by a mean 0.004 eV (0.6% of their mean size), and by at most 0.03."], "outcome": "The top is a saddle that was converged on DFT's forces, with a negative curvature along its mode. DFT relaxations from its two sides gave the structures before and after it. Those could stop at 0.05 eV/Å, so either may be a shelf and no true minimum.", "top_above_the_reactants_eV": {"rev-vdW-DF2": 1.2, "r²SCAN+rVV10": 1.19, "optB88-vdW": 1.18, "RPBE": 1.25, "range": "0.07 eV, 6% of their mean size (0.02 eV without RPBE)"}, "reaction_energy_eV": {"rev-vdW-DF2": -0.53, "r²SCAN+rVV10": -0.82, "optB88-vdW": -0.69, "RPBE": -0.71, "range": "0.29 eV, 42% of their mean size (0.29 eV without RPBE)", "signs": "agree"}, "rates": {"about": "By transition-state theory, at kT/h over the highest in free energy of the top and the two sides, with no tunnelling, diffusion or count of equivalent paths. Where two fragments meet, a constant is per site, and is to be multiplied by both coverages. The adsorbate's atoms vibrate harmonically on a rigid slab, with imaginary modes and those under 50 cm⁻¹ raised to that, which understates the entropy of what is loosely bound.", "°C": [200, 300, 400], "forward": {"rev-vdW-DF2_zero_point_change_to_the_top_eV": -0.2, "rev-vdW-DF2_prefactor_over_the_top_at_300_°C_per_s": "6.0e+12", "log10_rate_constant_per_s": {"rev-vdW-DF2": [2.1, 4.0, 5.4], "r²SCAN+rVV10": [2.2, 4.1, 5.4], "optB88-vdW": [2.3, 4.1, 5.5], "RPBE": [1.6, 3.6, 5.0], "range": [0.7, 0.5, 0.5], "range_without_RPBE": [0.2, 0.1, 0.1]}}, "backward": {"rev-vdW-DF2_zero_point_change_to_the_top_eV": 0.01, "rev-vdW-DF2_prefactor_over_the_top_at_300_°C_per_s": "3.5e+12", "log10_rate_constant_per_s": {"rev-vdW-DF2": [-6.0, -2.7, -0.5], "r²SCAN+rVV10": [-8.9, -5.2, -2.5], "optB88-vdW": [-7.5, -4.0, -1.5], "RPBE": [-8.4, -4.7, -2.2], "range": [2.9, 2.5, 2.0], "range_without_RPBE": [2.9, 2.5, 2.0]}}}, "in_rev-vdW-DF2": {"apart": {"Hf(N(CH3)2)4(NH2)*": "Hf to 4 Hf and 1 N; N to 1 Hf (×4)", "Hf(N(CH3)2)4(NH)*": "Hf to 4 Hf and 1 N; N to 1 Hf (×4)", "H*": "H to 1 Hf"}, "along_the_path": {"before": {"eV_against_the_top_on_the_structures_mesh": -1.2, "parting_N38–H39_Å": 1.02, "bonded": "Hf to 4 Hf and 1 N; N to 1 Hf (×4)"}, "top": {"eV_against_the_top_on_the_structures_mesh": 0.0, "parting_N38–H39_Å": 1.46, "bonded": "Hf to 4 Hf and 1 N; N to 1 Hf (×4); H to 1 Hf"}, "after": {"eV_against_the_top_on_the_structures_mesh": -1.77, "parting_N38–H39_Å": 3.44, "bonded": "Hf to 4 Hf and 1 N; N to 1 Hf (×4); H to 1 Hf"}}, "at_the_top": {"bonds_to_the_slab_Å": {"Hf1–N(s)": [2.31], "Hf1–Hf(s)": [3.28, 3.3, 3.35, 3.37], "N6–Hf(s)": [2.27], "N24–Hf(s)": [2.29], "N33–Hf(s)": [2.32], "N38–Hf(s)": [2.17], "H39–Hf(s)": [2.03]}, "own_bonds_Å": {"Hf1–N6": 2.49, "C2–N6": 1.47, "N6–C7": 1.47, "Hf1–N15": 2.09, "C11–N15": 1.45, "N15–C16": 1.45, "Hf1–N24": 2.37, "C20–N24": 1.47, "N24–C25": 1.47, "Hf1–N33": 2.5, "C29–N33": 1.47, "N33–C34": 1.47, "Hf1–N38": 2.09}, "bader_charge_e": -1.52, "bader_charges_e": {"Hf1": 2.26, "C2": 0.29, "N6": -1.19, "C7": 0.31, "C11": 0.34, "N15": -1.16, "C16": 0.35, "C20": 0.3, "N24": -1.2, "C25": 0.31, "C29": 0.31, "N33": -1.19, "C34": 0.3, "N38": -1.3}, "work_function_eV": {"clean": 2.87, "with_it": 2.95}, "d_band_centre_of_the_bonded_atoms_when_clean_eV": 1.44, "largest_move_of_a_slab_atom_Å": 0.24, "wavenumbers_cm-1": "1408i 55 65 78 86 91 93 106 112 125 132 151 156 169 180 189 208 212 217 230 236 249 260 265 265 274 278 285 295 326 336 342 355 378 423 428 441 450 494 504 505 513 522 560 744 891 894 906 947 1003 1007 1013 1017 1042 1057 1061 1064 1065 1073 1074 1087 1108 1110 1114 1117 1129 1173 1186 1188 1223 1258 1353 1354 1362 1379 1383 1388 1392 1407 1410 1414 1419 1423 1425 1430 1434 1437 1440 1444 1447 1452 1454 1458 1477 1483 2637 2720 2732 2827 2831 2835 2837 2840 2842 2854 2875 2876 2879 2892 2906 2911 2918 2951 3015 3024 3047 3058 3108 3112 3400", "structure_Å": "Hf1 0.00 0.00 2.42; C2 0.95 3.41 2.76; H3 0.01 3.76 2.30; H4 0.81 3.42 3.86; H5 1.74 4.16 2.53; N6 1.34 2.09 2.25; C7 2.71 1.91 2.75; H8 3.13 0.93 2.50; H9 2.77 2.05 3.85; H10 3.39 2.71 2.33; C11 1.22 0.01 5.31; H12 1.30 0.92 5.96; H13 2.11 -0.04 4.68; H14 1.23 -0.86 6.00; N15 0.01 0.03 4.51; C16 -1.15 0.03 5.39; H17 -2.08 0.00 4.82; H18 -1.17 0.93 6.04; H19 -1.14 -0.85 6.07; C20 -2.36 -2.30 2.93; H21 -2.31 -2.19 4.03; H22 -2.75 -3.33 2.73; H23 -3.09 -1.59 2.55; N24 -1.05 -2.12 2.29; C25 -0.22 -3.21 2.83; H26 0.78 -3.20 2.40; H27 -0.14 -3.13 3.94; H28 -0.70 -4.20 2.62; C29 -2.04 2.27 3.08; H30 -2.48 2.21 4.09; H31 -0.97 2.45 3.22; H32 -2.48 3.17 2.59; N33 -2.28 1.03 2.32; C34 -3.67 0.69 2.65; H35 -4.34 1.55 2.47; H36 -3.79 0.41 3.72; H37 -4.04 -0.17 2.07; N38 1.79 -1.06 2.25; H39 3.12 -0.77 1.72; H40 2.17 -1.68 2.97; Hf(s) -2.03 1.14 0.02; Hf(s) 1.14 1.93 0.00; Hf(s) -1.21 -2.02 0.01; Hf(s) 1.98 -1.20 0.09; N(s) -0.05 -0.03 0.12"}}, "notes": ["Whatever has over nine atoms other than H is in a wider cell than the rest. Each energy is taken against its own cell's clean slab."], "run_times": ["a search for a fragment's poses with the learned potential PET-MAD (160 atoms): 1,890 s on 16 vCPUs (AMD EPYC).", "a search for a step's saddles with the learned potential PET-MAD (160 atoms): 1,559 s on 16 vCPUs (AMD EPYC).", "rev-vdW-DF2 search for a saddle and its ends in our DFT code, with the learned potential PET-MAD choosing the steps, 2 runs (160 atoms): 1,661 to 1,686 s each on 16 vCPUs (AMD EPYC, Intel Xeon).", "rev-vdW-DF2 relaxation of a slab in our DFT code (120 atoms): 125 s on 16 vCPUs (AMD EPYC).", "a run of our DFT code that needed more memory, 2 runs (120 to 160 atoms): 623 to 1,107 s each on 16 vCPUs (Intel Xeon).", "rev-vdW-DF2 single point on a slab in our DFT code, with a search for lower electronic states, 2 runs (120 to 160 atoms): 479 to 928 s each on 32 vCPUs (AMD EPYC).", "r²SCAN+rVV10 single point on a slab in our DFT code, with a search for lower electronic states, 2 runs (120 to 160 atoms): 899 to 1,754 s each on 16 vCPUs (Intel Xeon).", "optB88-vdW single point on a slab in our DFT code, with a search for lower electronic states, 2 runs (120 to 160 atoms): 219 to 290 s each on 16 vCPUs (AMD EPYC, Intel Xeon).", "RPBE single point on a slab in our DFT code, with a search for lower electronic states, 2 runs (120 to 160 atoms): 162 to 262 s each on 16 vCPUs (AMD EPYC).", "rev-vdW-DF2 single point on a slab in our DFT code, with a search for lower electronic states (120 atoms): 70 s on 16 vCPUs (AMD EPYC).", "searches for saddles and their ends with a learned potential, and not DFT (160 atoms): 27 s on one shared H100.", "rev-vdW-DF2 force constants of an adsorbate by finite differences in our DFT code, 7 runs (160 atoms): 1,982 to 4,587 s each on 16 vCPUs (AMD EPYC, Intel Xeon)."]}